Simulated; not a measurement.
{"property": "formation energy and charge levels of a defect in a 2D semiconductor or insulator", "host": "monolayer WS₂ (2H) under 2% biaxial tension", "formula": "WS2", "defect": "Y on a site of W", "symbol": "Y_W", "series": ["Atoms on a site of W, in monolayer WS₂ under 2% biaxial tension, with what is put in changing", "Y_W in monolayer WS₂, with the biaxial strain changing"], "method": "Plane-wave PAW DFT in our DFT code, on a free-standing monolayer that repeats only in its plane, with no symmetry and no vibrations. r²SCAN+rVV10 made 63 rough relaxations in a cell of 48 sites at one k-point, from different sites, remade bonds, random moves and net spins, and from the lowest neutral shapes among 120 relaxations in a learned potential. The search had no starts from the learned potential PET-MAD. In 3,051 other cases its starts gave a neutral form over 0.1 eV (4% of a typical gap) below the other first starts' in 1.0%, and such a form of another defect in 2.4%. That test covered only neutral states. r²SCAN+rVV10 relaxed the lowest few at each charge in the main cell of 108 sites at Γ, and HSE06, which has no dispersion here, relaxed the lowest few of those, and each charge's shape at the next. r²SCAN+rVV10 also tried HSE06's lowest. rev-vdW-DF2 relaxed only r²SCAN+rVV10's lowest, or failing that HSE06's. Each of these three functionals has its own lattice, which is strained and held. Forces were brought under 0.025 eV/Å. The charges from −2 to +2 were tried. The screened hybrid is a single point on HSE06's structure. It is r²SCAN with a share of exact exchange that follows the sheet's calculated screening, from 6% at short range to 100% at long range. Spin–orbit coupling is only in the values that name it, which are single points with any moment along the normal. Each listed charge's lowest state in the main cell was tested by our DFT code's search for lower electronic states. A charged cell is corrected to a lone defect by our own form of the dielectric-slab correction (after Komsa and others, Phys. Rev. X 4, 031044), with r²SCAN+rVV10's static polarisabilities and the far atoms' potentials.", "lab_check_and_known_error": "This kind missed its lab check for levels, sites and ionisation energies, and passed it for the type of doping. The levels were measured by tunnelling in Mo and W dichalcogenides on substrates, while these sheets are free, and are themselves uncertain by 0.1 to 0.35 eV. With spin–orbit shifts added, HSE06's one-electron levels missed 21 measured depths by 0.30 eV on average (14% of the gap, against a mark of 10%), mostly by being shallower, and ordered 87% of clearly different pairs rightly. Its charge transition levels missed 12 by 0.29 eV (15%), the screened hybrid's by 0.27 (14%), and both ordered only 55% rightly. HSE06 had the measured type of doping in 24 of 26 cases, and the site, shape or spin in 10 of 14, some of them measured on thicker crystals, and two hosts' ionisation energies missed by 3% on average. Before doubtful measurements were set aside those were 25 of 29, 10 of 15 and, for three hosts, 6%. No formation energy was checked against a measurement. In r²SCAN+rVV10, and mostly in Mo and W dichalcogenides, a cell about twice as large moved formation energies and levels by 0.02 eV on average (under 1% of the mean energy or gap), though a shallow carrier's can move by 0.2. In that functional VASP repeated 49 formation energies to 0.02 eV on average (0.7% of their mean size), and 99 levels to under 0.01 eV (0.3% of the gap). In 59 cases from across this kind, a search with three times the starts found an HSE06 state that was over 0.1 eV lower (4% of a typical gap) at 10 of 195 charges, by up to 0.85 eV, though at none in a Mo or W dichalcogenide.", "definitions": "A defect counts as named while its guests stay near their sites and no other atom leaves its own by most of a bond. Other defects of the same atoms, such as swaps, weren't searched in full. Charge transition levels are thermodynamic, between the lowest shapes and spins found at each charge, and include the weakly screened energy of charging a sheet in vacuum. Of the band gaps, only the screened hybrid's and G₀W₀'s have that energy too, so a level just beyond another method's edge (a negative depth) can be inside a free sheet's gap. The screened hybrid's depths can be a few tenths of an eV too large, as its gap is mostly wider than G₀W₀'s and lacks spin–orbit coupling. A substrate or a dielectric would narrow the gap, and make donors and acceptors shallower. A carrier spreads over the cell if its mean weight on the outer half of the atoms is over 60% of that on all. A charge that is only such a carrier isn't counted, and a method that doesn't hold a charge has no value for its levels. A defect that is positive at mid-gap acts as a donor, and one that is negative as an acceptor, while a neutral one may still be a deep trap. There two charges are given where a level lies within 0.1 eV, and a neutral defect's spread carrier counts as given up. The screening length is 2π times the in-plane polarisability. One-electron levels are Kohn–Sham eigenvalues above that method's valence band, aligned by the far atoms with no charge correction. They're among the ten bands on either side of the last filled one, less those that spread over the cell. Without spin or spin–orbit coupling each holds two electrons. HSE06's solid reservoirs have r²SCAN+rVV10's cells, which are scaled to its own minimum unless they hold layers, chains or molecules. In a limit that is rich in one of the host's elements, the monolayer sets the other's, and no further compound is considered. A method in which the monolayer is unstable against its elements has no such limits. Heights count from the bent sheet, and nearest atoms are in Å from the defect's middle, with z along the normal. Moments are Hirshfeld's. A small v is a vacancy.", "notes": ["Y_W(+1) ended with other moments in r²SCAN+rVV10 with spin–orbit coupling than it started with.", "At the charge +2, HSE06 didn't hold a further hole at the defect.", "In the screened hybrid the charge +1 is stable over less than 0.15 eV, which is within the method's error.", "In the screened hybrid the charge -2 is stable over less than 0.15 eV, which is within the method's error."], "host_values": {"lattice_constants_Å": {"HSE06": [3.222], "r²SCAN+rVV10": [3.233], "rev-vdW-DF2": [3.237]}, "bonds_in_HSE06_Å": {"W–S": [2.41]}, "band_gap_eV": {"HSE06": 1.87, "screened hybrid": 2.42, "r²SCAN+rVV10": 1.47, "rev-vdW-DF2": 1.45, "r²SCAN+rVV10 with spin–orbit coupling": 1.43}, "valence_band_from_the_vacuum_eV": {"HSE06": -6.02, "screened hybrid": -6.32, "r²SCAN+rVV10": -5.82, "rev-vdW-DF2": -5.87, "r²SCAN+rVV10 with spin–orbit coupling": -5.79}, "static_screening_length_in_r²SCAN+rVV10_Å": 39.2, "formation_energy_eV_per_formula_unit": {"HSE06": -2.7, "r²SCAN+rVV10": -2.51, "rev-vdW-DF2": -2.45}}, "formation_energy_when_neutral_eV": {"from hcp Y and bcc W": {"HSE06": 0.1, "r²SCAN+rVV10": -0.32, "rev-vdW-DF2": -0.09}, "on the two limits": "They are lower bounds, since a guest's own compounds with the host's elements may form first, which can raise them by several eV.", "W-rich, with Y from hcp Y": {"HSE06": 0.1, "r²SCAN+rVV10": -0.32, "rev-vdW-DF2": -0.09}, "S-rich, with Y from hcp Y": {"HSE06": -2.61, "r²SCAN+rVV10": -2.83, "rev-vdW-DF2": -2.54}}, "charge_with_the_Fermi_level_at_mid_gap": {"HSE06": "-1", "screened hybrid": "-1", "r²SCAN+rVV10": "-1", "rev-vdW-DF2": "-1"}, "charges_stable_within_the_gap": {"HSE06": [0, -1], "screened hybrid": [1, 0, -1, -2]}, "charge_transition_levels": [{"transition": "(+1/0)", "from_the_vacuum_eV": {"HSE06": -6.18, "screened hybrid": -6.19, "r²SCAN+rVV10": -6.14, "rev-vdW-DF2": -6.17, "r²SCAN+rVV10 with spin–orbit coupling": -5.99}, "above_the_valence_band_eV": {"HSE06": -0.16, "screened hybrid": 0.13, "r²SCAN+rVV10": -0.32, "rev-vdW-DF2": -0.3, "r²SCAN+rVV10 with spin–orbit coupling": -0.2}, "below_the_conduction_band_eV": {"HSE06": 2.03, "screened hybrid": 2.29, "r²SCAN+rVV10": 1.79, "rev-vdW-DF2": 1.75, "r²SCAN+rVV10 with spin–orbit coupling": 1.63}}, {"transition": "(0/-1)", "from_the_vacuum_eV": {"HSE06": -5.26, "screened hybrid": -5.28, "r²SCAN+rVV10": -5.29, "rev-vdW-DF2": -5.36, "r²SCAN+rVV10 with spin–orbit coupling": -5.2}, "above_the_valence_band_eV": {"HSE06": 0.76, "screened hybrid": 1.04, "r²SCAN+rVV10": 0.53, "rev-vdW-DF2": 0.51, "r²SCAN+rVV10 with spin–orbit coupling": 0.59}, "below_the_conduction_band_eV": {"HSE06": 1.11, "screened hybrid": 1.38, "r²SCAN+rVV10": 0.94, "rev-vdW-DF2": 0.94, "r²SCAN+rVV10 with spin–orbit coupling": 0.83}}, {"transition": "(-1/-2)", "from_the_vacuum_eV": {"HSE06": -4.01, "screened hybrid": -4.03, "r²SCAN+rVV10": -3.99, "rev-vdW-DF2": -4.02, "r²SCAN+rVV10 with spin–orbit coupling": -3.98}, "above_the_valence_band_eV": {"HSE06": 2.02, "screened hybrid": 2.29, "r²SCAN+rVV10": 1.83, "rev-vdW-DF2": 1.84, "r²SCAN+rVV10 with spin–orbit coupling": 1.81}, "below_the_conduction_band_eV": {"HSE06": -0.14, "screened hybrid": 0.13, "r²SCAN+rVV10": -0.36, "rev-vdW-DF2": -0.39, "r²SCAN+rVV10 with spin–orbit coupling": -0.38}}], "agreement_of_the_methods": "HSE06, r²SCAN+rVV10 and rev-vdW-DF2 disagree on the sign of the formation energy from the elements, and span 0.42 eV, or 131% of the largest. HSE06, screened hybrid, r²SCAN+rVV10 and rev-vdW-DF2 agree on its charge at mid-gap. From the vacuum, the 4 functionals' (+1/0) levels span 0.05 eV, or 3% of HSE06's gap. From the vacuum, the 4 functionals' (0/-1) levels span 0.10 eV, or 5% of HSE06's gap. From the vacuum, the 4 functionals' (-1/-2) levels span 0.04 eV, or 2% of HSE06's gap.", "states": [{"charge": 1, "method": "HSE06", "net_spin_μB": 2, "structure": "One Y lies on a site of W, with 6 S at 2.64 Å and 6 W at 3.37 Å.", "largest_moments_μB": ["W 0.22", "W 0.22", "W 0.22", "W 0.22", "W 0.22", "W 0.22", "Y 0.15"], "Bader_charges_e": ["Y +1.84"], "one_electron_levels_in_the_gap_eV": {"HSE06": ["0.55: up, empty, 49% on W, 43% on S, 8% on Y", "1.58: up, empty, 77% on W, 22% on S", "0.45 (×2): down, empty, 63% on W, 31% on S, 7% on Y", "1.03: down, empty, 52% on W, 40% on S, 8% on Y"], "r²SCAN+rVV10 with spin–orbit coupling": ["0.16 (×2): empty", "0.53 (×2): empty"]}, "charge_correction_eV": 0.73, "nearest_atoms": ["Y 0.00 0.00 0.00", "S 0.00 2.13 -1.56", "S -1.85 -1.07 -1.56", "S 1.85 -1.07 1.56", "S 1.85 -1.07 -1.56", "S 0.00 2.13 1.56", "S -1.85 -1.07 1.56", "W 1.75 -2.88 0.00", "W 3.37 -0.07 0.00", "W 1.62 2.96 0.00", "W -3.37 -0.07 0.00", "W -1.75 -2.88 0.00", "W -1.62 2.96 0.00"], "next_states_found": [{"higher_by_eV": {"HSE06": 0.14}, "net_spin_μB": 0, "structure": "One Y lies on a site of W, with 6 S at 2.63 (×4) and 2.65 (×2) Å and 6 W at 3.33 (×2), 3.36 (×2) and 3.40 (×2) Å."}]}, {"charge": 0, "method": "HSE06", "net_spin_μB": 1, "structure": "One Y lies on a site of W, with 6 S at 2.64 Å and 6 W at 3.36 Å.", "largest_moments_μB": ["W 0.27", "W 0.27", "W 0.27", "W 0.27", "W -0.20", "W -0.20", "Y 0.08"], "Bader_charges_e": ["Y +1.82"], "one_electron_levels_in_the_gap_eV": {"HSE06": ["0.03: up, filled, 63% on W, 32% on S, 5% on Y", "0.87: up, empty, 52% on W, 40% on S, 8% on Y", "1.77: up, empty, 78% on W, 21% on S", "0.61: down, empty, 62% on W, 31% on S, 7% on Y", "1.09: down, empty, 52% on W, 40% on S, 8% on Y"], "r²SCAN+rVV10 with spin–orbit coupling": ["0.14: filled", "0.26: empty", "0.51: empty", "0.63: empty"]}, "nearest_atoms": ["Y 0.00 0.00 0.00", "S -1.85 -1.05 1.56", "S -0.01 2.12 1.56", "S -1.85 -1.05 -1.56", "S -0.01 2.13 -1.57", "S 1.84 -1.06 -1.57", "S 1.84 -1.06 1.57", "W -3.36 -0.04 0.00", "W -1.65 2.92 0.00", "W 1.60 2.94 0.00", "W -1.75 -2.86 0.00", "W 1.73 -2.88 0.00", "W 3.36 -0.06 0.00"], "next_states_found": [{"higher_by_eV": {"HSE06": 0.19}, "net_spin_μB": 3, "structure": "One Y lies on a site of W, with 6 S at 2.64 Å and 6 W at 3.36 Å."}]}, {"charge": -1, "method": "HSE06", "net_spin_μB": 0, "structure": "One Y lies on a site of W, with 6 S at 2.63 Å and 6 W at 3.34 Å.", "Bader_charges_e": ["Y +1.80"], "one_electron_levels_in_the_gap_eV": {"HSE06": ["0.19 (×2): filled, 63% on W, 31% on S, 6% on Y", "1.01: empty, 50% on W, 42% on S, 8% on Y"], "r²SCAN+rVV10 with spin–orbit coupling": ["0.25 (×2): filled", "0.67 (×2): empty"]}, "charge_correction_eV": 0.75, "nearest_atoms": ["Y 0.00 0.00 -0.01", "S -1.84 -1.06 1.55", "S 0.00 2.12 1.55", "S 1.84 -1.06 1.55", "S 0.00 2.13 -1.56", "S 1.84 -1.06 -1.56", "S -1.84 -1.06 -1.56", "W 1.62 2.92 0.00", "W -1.72 -2.87 0.00", "W 3.34 -0.05 0.00", "W -3.34 -0.05 0.00", "W -1.63 2.92 0.00", "W 1.72 -2.87 0.00"], "next_states_found": [{"higher_by_eV": {"HSE06": 0.28}, "net_spin_μB": 2, "structure": "One Y lies on a site of W, with 6 S at 2.63 Å and 6 W at 3.32 (×2), 3.34 (×2) and 3.36 (×2) Å."}]}, {"charge": -2, "method": "HSE06", "net_spin_μB": 1, "structure": "One Y lies on a site of W, with 6 S at 2.63 Å and 6 W at 3.33 Å.", "largest_moments_μB": ["W 0.10", "W 0.10", "W 0.10", "W 0.10", "W 0.10", "W 0.10", "Y 0.08"], "Bader_charges_e": ["Y +1.78"], "one_electron_levels_in_the_gap_eV": {"HSE06": ["0.23 (×2): up, filled, 63% on W, 32% on S, 5% on Y", "0.76: up, filled, 50% on W, 42% on S, 8% on Y", "0.44 (×2): down, filled, 62% on W, 32% on S, 7% on Y", "1.28: down, empty, 52% on W, 41% on S, 7% on Y"], "r²SCAN+rVV10 with spin–orbit coupling": ["0.07: filled", "0.24: filled", "0.33: filled", "0.46: filled", "0.69: filled", "0.92: empty"]}, "charge_correction_eV": 3.05, "nearest_atoms": ["Y 0.00 0.00 0.00", "S -1.82 -1.05 1.58", "S 0.00 2.10 1.58", "S 1.82 -1.05 1.58", "S 1.82 -1.05 -1.58", "S 0.00 2.10 -1.58", "S -1.82 -1.05 -1.58", "W 1.70 -2.86 0.00", "W 3.33 -0.04 0.00", "W 1.63 2.90 0.00", "W -3.33 -0.04 0.00", "W -1.70 -2.86 0.00", "W -1.63 2.91 0.00"]}], "run_times": ["r²SCAN+rVV10 single point in our DFT code (48 atoms): 14 s on 4 vCPUs (AMD EPYC).", "r²SCAN+rVV10 rough relaxations of the search, up to eight in turn, in our DFT code, 15 runs (48 atoms): 45 to 1,323 s each on 4 vCPUs (AMD EPYC 9755).", "relaxations with a learned potential, and not DFT (48 atoms): 5 s on one shared H100.", "r²SCAN+rVV10 single point in our DFT code, 6 runs (108 atoms): 24 to 132 s each on 16 vCPUs (AMD EPYC, AMD EPYC 9755, Intel Xeon 6975P-C).", "r²SCAN+rVV10 relaxation in our DFT code, 9 runs (108 atoms): 71 to 293 s each on 16 vCPUs (AMD EPYC 9755, Intel Xeon 6975P-C).", "HSE06 single point in our DFT code (108 atoms): 12 s on one H200.", "HSE06 relaxation in our DFT code, 10 runs (108 atoms): 16 to 21 s each on one H100.", "HSE06 search for a lower electronic state in our DFT code, 5 runs (108 atoms): 31 to 299 s each on one H100.", "r²SCAN+rVV10 search for a lower electronic state in our DFT code, 5 runs (108 atoms): 253 to 1,335 s each on 16 vCPUs (AMD EPYC 9755, Intel Xeon 6975P-C).", "screened hybrid single point in our DFT code (108 atoms): 218 s on 32 vCPUs (AMD EPYC).", "screened hybrid single point with a search for a lower electronic state in our DFT code, 4 runs (108 atoms): 43 to 108 s each on one H100.", "rev-vdW-DF2 single point in our DFT code (108 atoms): 20 s on 16 vCPUs (AMD EPYC).", "rev-vdW-DF2 relaxation with a search for a lower electronic state in our DFT code, 4 runs (108 atoms): 82 to 251 s each on 16 vCPUs (AMD EPYC 9755).", "r²SCAN+rVV10 spin–orbit single point in our DFT code (108 atoms): 127 s on 32 vCPUs (Intel Xeon).", "r²SCAN+rVV10 spin–orbit single point with a search for a lower electronic state in our DFT code, 4 runs (108 atoms): 15 to 32 s each on one H100."]}